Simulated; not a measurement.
{"kind": "the pinning of a ferroelectric domain wall by a point defect", "material": "AlN", "phase": "wurtzite (P6₃mc), whose non-polar parent has flat hexagonal layers. That phase is assumed, and needn't be the stable one, nor switch in practice", "condition": "on its own relaxed lattice", "wall": "180° wall on (21-30), an IDB* with a kink every 2½ cells, whose step moves those kinks", "defect": "Ga in place of Al, neutral", "site": "at (0.333, 0.667, 0) of the non-polar parent's cell", "method": "Plane-wave PAW DFT at 0 K, with no applied field and no zero-point energy, in our DFT code, whose builds are named with the runs below. The main method is r²SCAN+rVV10, on whose forces the structures were relaxed. The periodic cell has 324 sites and two walls, and is 27 Å long. Its vectors are held at the clean cell's, midway through a step. The defect repeats every 8.2 Å along the wall, one to 123 Å², and every energy is for that area. One wall was put at 8 places, 1.0 Å apart. At each, the defect began on its own site, wherever the switching had carried that, and its diffusion wasn't searched. Deep in a domain the defect lies 8.5 Å or more from either wall. Each time DFT relaxed it, the learned potential PET-MAD then relaxed 11 shaken copies, and DFT tried the lowest other forms that it found, and those from the wall's other places, if any. A wall's stated distance leaves out any slide or lean of under a fifth of a step. At its lowest place, the host's moves and any empty site count from a clean cell whose wall lies only about there, which can shift them by 0.1 Å or more. A climbing elastic band joins each place to the next. It began on the clean wall's path, and on another too where PET-MAD found a lower one from other orders of the moving rows. The values in r²SCAN, PBEsol, LDA and HSE06 are single points on the main method's structures, stretched to each one's own lattice, which tend to agree better than separate relaxations would. Our DFT code's energies are on a shifted 2×2×1 k-mesh, at a cutoff of 540 eV (510 in HSE06). Its search for lower electronic states was on for each of those points, which were closed shells, without spin.", "numerical_checks": "For 55 cases in AlN, GaN and ZnO, a cell of 1.5 or 2 times the area, with longer columns, changed 54 bindings by 0.012 eV on average (7% of their mean size, and 0.15 eV at most, though some under 0.04 eV rose by half or more), and one by 0.22 eV, or 46% (GaN's N vacancy with a charge of +3, which took another form in the wider cell). But the barrier through the defect, less the clean wall's, fell in 46 of the 47 that have one, on average by about 100% of its mean size, and in nine enough to change its sign. For three defects in PbTiO₃, at 2.25 times the area, those two changes were 27% and 87%. For six at HfO₂'s Pbca wall, at twice the area, they were 7% and 104%, and for a charged vacancy the second changed sign. At another of HfO₂'s (010) walls three bindings fell by 8 to 38%, most for a charged vacancy that had held the wall partway through a step. So barriers, and such bindings, hold only for the cell that is named. Other walls of fluorites, and the niobates, hadn't been compared so. In 16 cases VASP's bindings on the same structures differed by 4% on average. Three times as many shaken copies changed none of 15 defects in AlN, HfO₂ and PbTiO₃ by over 1 meV, but shakes can miss a lower form altogether. Only fluorites can have had such starts, and the method says if they did. ", "series": ["The 180° wall on (21-30), an IDB* with a kink every 2½ cells, whose step moves those kinks, in AlN, on its own relaxed lattice, with a defect at (0.333, 0.667, 0) of the non-polar parent's cell, in a supercell of 324 sites, changing the defect", "The 180° wall on (21-30), an IDB* with a kink every 2½ cells, whose step moves those kinks, in AlN, with Ga in place of Al, neutral, at (0.333, 0.667, 0) of the non-polar parent's cell, changing the cell's width"], "lab_check": "No measured barrier or binding energy was found, nor any directly measured wall energy, so those are unchecked. The main method met five of six marks on walls' structure and gap, which were set beforehand. At GaN's (10-10) wall one domain's Ga layers lie 7.5 pm along c from the other's N layers, against a measured 8 ± 1 (7% less), and the wall expands by 4.7 pm, against 0 ± 4, which is the miss (1.7% of the planes' spacing; Labat et al., doi:10.1021/acsnano.5b03857). That plane is lower than (11-20), as is seen. The gap there is unchanged within 0.4%, where luminescence suggests a fall of 0.55% (arXiv:1607.04036). That met its mark only barely, so small changes of a gap shouldn't be trusted. In GaN with 31% Sc, the steps between facing columns are 2% larger for the metals, and 15% smaller for N, than those imaged in a film that its authors modelled at that share (arXiv:2312.08645).", "frame": "The wall lies in the xy plane, with the domain A above it and B below, and a step moves it upwards, so that B grows. From the non-polar parent, A's cations are shifted against its anions towards +x, and B's towards −x, and at a 90° wall both towards +z as well. A row is a line of atoms along x.", "meanings": "The binding energy is how far the lowest of the wall's places lies below the defect deep in the domain that it prefers. It's about zero or negative for a defect that repels the wall. The highest climb is the largest rise from any place to a later one as the wall passes, where steps beyond those calculated are taken to have the clean barrier.", "binding_energy_eV": {"r²SCAN+rVV10": 0.002, "r²SCAN": 0.002, "PBEsol": 0.001, "LDA": 0.001, "HSE06": 0.002}, "energy_deep_in_B_less_that_deep_in_A_eV": {"r²SCAN+rVV10": 0.0, "r²SCAN": 0.0, "PBEsol": 0.0, "LDA": 0.0, "HSE06": 0.0}, "clean_wall's_barrier_eV": {"r²SCAN+rVV10": 1.518, "r²SCAN": 1.519, "PBEsol": 1.397, "LDA": 1.448, "HSE06": 1.497}, "barrier_of_the_step_through_the_defect_upwards_and_downwards_eV": {"r²SCAN+rVV10": [1.507, 1.507], "r²SCAN": [1.508, 1.508], "PBEsol": [1.388, 1.388], "LDA": [1.441, 1.441], "HSE06": [1.486, 1.487]}, "highest_climb_to_pass_the_defect_upwards_and_downwards_eV": {"r²SCAN+rVV10": [1.64, 1.64], "r²SCAN": [1.641, 1.641], "PBEsol": [1.502, 1.503], "LDA": [1.557, 1.557], "HSE06": [1.611, 1.61]}, "agreement": "Every method puts the defect's binding energy to the wall within 0.02 of zero. Every method puts the barrier of the step through the defect, as the mean of its two directions, less the clean wall's within 0.02 of zero. The methods agree on the sign of the highest climb to pass the defect, in the harder direction, less the clean wall's barrier, and span 13% of the largest value.", "as_the_wall_passes": {"states": ["defect deep in A", "wall 3.4 Å below the defect", "top of band 1", "wall 2.4 Å below the defect", "top of band 2", "wall 1.4 Å below the defect", "top of band 3", "wall 0.3 Å below the defect", "top of band 4", "wall 0.7 Å above the defect", "top of band 5", "wall 1.7 Å above the defect", "top of band 6", "wall 2.7 Å above the defect", "top of band 7", "wall 3.7 Å above the defect", "defect deep in B"], "energies_eV": {"r²SCAN+rVV10": [0.0, -0.002, 1.539, 0.04, 1.588, 0.049, 1.588, 0.079, 1.586, 0.079, 1.639, 0.071, 1.586, 0.04, 1.558, -0.002, 0.0], "r²SCAN": [0.0, -0.002, 1.539, 0.039, 1.589, 0.049, 1.589, 0.079, 1.587, 0.079, 1.639, 0.07, 1.586, 0.04, 1.559, -0.002, 0.0], "PBEsol": [0.0, 0.0, 1.415, 0.036, 1.456, 0.041, 1.456, 0.067, 1.455, 0.067, 1.502, 0.063, 1.456, 0.035, 1.432, -0.001, 0.0], "LDA": [0.0, 0.0, 1.467, 0.036, 1.512, 0.046, 1.513, 0.072, 1.513, 0.072, 1.557, 0.064, 1.508, 0.036, 1.484, -0.001, 0.0], "HSE06": [0.0, -0.002, 1.514, 0.036, 1.564, 0.047, 1.562, 0.074, 1.56, 0.073, 1.609, 0.064, 1.559, 0.037, 1.533, -0.002, 0.0]}}, "in_r²SCAN+rVV10": {"clean_wall_energy_mJ_per_m2": 292, "single_domain": {"lattice_Å": {"a": 3.104, "c": 4.973}, "change_of_polarisation_as_the_wall_passes_by_Berry_phases_µC_per_cm2": 269.7}, "deep_in_A": {"Ga in place of Al": {"distances_to_the_nearest_counter_ions_Å": [1.94, 1.94, 1.94, 1.95, 3.08], "Bader_charge": 1.66}, "furthest_move_of_a_host_atom": "N, by 0.06 Å"}, "deep_in_B": {"Ga in place of Al": {"distances_to_the_nearest_counter_ions_Å": [1.94, 1.94, 1.94, 1.95, 3.08], "Bader_charge": 1.66}, "furthest_move_of_a_host_atom": "N, by 0.06 Å"}, "at_the_lowest_of_the_wall's_places": {"Ga in place of Al": {"distances_to_the_nearest_counter_ions_Å": [1.94, 1.94, 1.94, 1.95, 3.08], "Bader_charge": 1.66}, "furthest_move_of_a_host_atom": "N, by 0.06 Å"}}, "from_the_last_filled_level_to_the_first_empty_one_on_the_k-mesh_deep_in_A_deep_in_B_and_at_the_lowest_place_eV": {"r²SCAN+rVV10": [5.39, 5.39, 5.37], "HSE06": [6.14, 6.14, 6.14], "with_the_walls_and_no_defect": {"r²SCAN+rVV10": 5.4, "HSE06": 6.16}}, "structure_in_r²SCAN+rVV10": {"about": "The atoms within 3.9 Å of the defect at the lowest of the wall's places, in Å from it.", "atoms": ["Ga 0.000 0.000 0.000", "N -0.615 1.802 0.345", "N -0.615 -1.206 1.385", "N -0.623 -0.602 -1.740", "N 1.947 -0.003 -0.006", "Al 2.489 1.764 0.338", "Al 2.488 -1.183 1.355", "Al -2.507 1.760 0.338", "N -3.084 -0.003 -0.004", "Al -2.508 -1.180 1.354", "Al 2.494 -0.599 -1.713", "Al -0.022 -2.343 -2.009", "Al -2.503 -0.596 -1.709", "Al -0.020 0.599 -3.037", "Al -0.009 2.346 2.038", "Al -0.009 -0.593 3.056", "Al -0.006 2.940 -1.026", "Al -0.009 -2.946 1.020", "N -0.592 2.328 -2.693", "N 1.895 0.583 -3.034", "N 1.899 -2.342 -2.012", "N 1.889 2.341 2.030", "N -0.599 1.167 3.386", "N 1.889 -0.592 3.045", "N 1.886 2.933 -1.018", "N -0.604 -3.520 -0.679", "N 1.889 -2.939 1.014"]}, "run_times": ["r²SCAN+rVV10 relaxation of the unit cell in our DFT code, with starts or steps proposed by the learned potential PET-MAD, and its Berry phases (4 atoms): 26 s on 8 vCPUs (AMD EPYC).", "r²SCAN+rVV10 relaxations and elastic bands of a clean wall in our DFT code, with starts or steps proposed by the learned potential PET-MAD (108 atoms): 710 s on 8 vCPUs (AMD EPYC).", "r²SCAN+rVV10 single points in our DFT code, with a search for lower electronic states (108 atoms): 142 s on 8 vCPUs (AMD EPYC).", "r²SCAN+rVV10 relaxations and elastic bands of the clean wall in the defect's cell, in our DFT code, with starts or steps proposed by the learned potential PET-MAD (324 atoms): 7,435 s on 16 vCPUs (AMD EPYC).", "r²SCAN+rVV10 relaxations of the defect with the wall at one place, in our DFT code, with starts or steps proposed by the learned potential PET-MAD, 10 runs (324 atoms): 196 to 562 s each on 16 vCPUs (AMD EPYC, AMD EPYC 9755, Intel Xeon).", "r²SCAN+rVV10 relaxations in our DFT code, where the defect's forms at the wall's places differed, from each other's: 7 s on 16 vCPUs (AMD EPYC).", "r²SCAN+rVV10 elastic bands of one step of the wall, in our DFT code, with starts or steps proposed by the learned potential PET-MAD, 7 runs (324 atoms): 1,107 to 3,693 s each on 16 vCPUs (AMD EPYC, Intel Xeon).", "r²SCAN+rVV10 single points in our DFT code, with a search for lower electronic states, 2 runs (324 atoms): 766 to 1,506 s each on 16 vCPUs (AMD EPYC, Intel Xeon).", "r²SCAN relaxation of the unit cell in our DFT code, with starts or steps proposed by the learned potential PET-MAD, and its Berry phases (4 atoms): 22 s on 8 vCPUs (AMD EPYC).", "r²SCAN single points in our DFT code, with a search for lower electronic states, 2 runs (324 atoms): 575 to 3,397 s each on 16 vCPUs (AMD EPYC, Intel Xeon).", "PBEsol relaxation of the unit cell in our DFT code, with starts or steps proposed by the learned potential PET-MAD, and its Berry phases (4 atoms): 20 s on 8 vCPUs (AMD EPYC).", "PBEsol single points in our DFT code, with a search for lower electronic states, 2 runs (324 atoms): 520 to 865 s each on 16 vCPUs (AMD EPYC, Intel Xeon).", "LDA relaxation of the unit cell in our DFT code, with starts or steps proposed by the learned potential PET-MAD, and its Berry phases (4 atoms): 17 s on 8 vCPUs (AMD EPYC).", "LDA single points in our DFT code, with a search for lower electronic states, 2 runs (324 atoms): 422 to 1,740 s each on 16 vCPUs (AMD EPYC, Intel Xeon).", "HSE06 relaxation of the unit cell in our DFT code, with starts or steps proposed by the learned potential PET-MAD (4 atoms): 19 s on 8 vCPUs (AMD EPYC).", "HSE06 single points in our DFT code, with a search for lower electronic states (324 atoms): 206 s on one H200.", "HSE06 single points in our DFT code, with a search for lower electronic states (324 atoms): 11,711 s on 32 vCPUs (AMD EPYC)."]}